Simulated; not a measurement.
{"formula": "Sc4Ag2GaAl", "space_group": "R-3m", "property": "optical response and colour of a metal", "method": {"name": "r²SCAN", "program": "dft", "known_error": "In our tests on 21 metals, its reflectance near 633 nm missed the measured one by 4 percentage points in the median, but by 19 to 28 in copper, TiN and AuAl₂, and in an earlier test by 38 in VN."}, "notes": ["The spectrum is that of independent particles, without local fields or spin–orbit coupling. The free electrons' damping isn't calculated, but taken as 0.1 eV. The transitions between bands are smeared by 0.1 eV, and their lifetimes, which would smooth peaks and dips, are left out.", "A reflectance is a flat surface's at normal incidence, and the colour is that of its mirror reflection in daylight. They and ε are means over polarisations. The film is free-standing and has that mean ε, and the sunlight is AM1.5G. The sphere is far smaller than the wavelength, and a value for a range is a mean over photon energy.", "r²SCAN puts the filled d bands of Ag too high, so any transitions from them begin too low, in a true metal by some tenths of an eV.", "The lowest plasmon is taken as the first energy at which ε₁ rises through zero with an ε₂ under 2, or under 5 if that zero is sharp. The strongest peak of energy loss can lie far higher. Over 8 eV ε₁ often grazes zero, so the plasmon can be many eV wide, and another zero could have counted. Its energy hasn't been tested against measurement."], "values": {"unscreened_plasma_energy_of_free_electrons_eV": 3.07, "polarisation_of_plasmon_and_onset": "none, as they are those of the mean ε", "lowest_plasmon_eV": 12.8, "interband_onset_eV": null, "reflectance_percent": {"450 nm": 43, "550 nm": 47, "633 nm": 49, "650 nm": 49}, "permittivity_at_633_nm": {"ε1": 1.1, "ε2": 16}, "interband_ε2": {"0.5 eV": 68, "0.75 eV": 23, "1 eV": 17, "1.25 eV": 18, "1.5 eV": 19, "2 eV": 16, "3 eV": 10, "5 eV": 7.3}, "colour_CIELAB": {"L*": 74, "a*": 0, "b*": 5, "C*": 5}, "sunlight_absorbed_by_an_opaque_piece_percent": 49, "daylight_through_a_10_nm_film_percent": 31, "width_of_hyperbolic_range_eV": 0.0, "absorption_of_a_small_sphere_in_water_um2_per_um3": {"400 to 700 nm": 19, "700 to 1350 nm": 7.1}, "mean_interband_ε2_from_800_to_2500_nm": 24}, "structure": {"cell": {"a": 4.807, "c": 23.588}, "sites": [["Sc", "6c", 0, 0, 0.1222], ["Sc", "6c", 0, 0, 0.3729], ["Ag", "6c", 0, 0, 0.2438], ["Ga", "3a", 0, 0, 0], ["Al", "3b", 0, 0, 0.5]], "relaxed_in": "r²SCAN", "starting_structure": "a calculated one from the Alexandria database"}, "ground_state": {"method": "r²SCAN", "program": "dft", "energy_above_hull_meV_per_atom": 5, "magnetic_order": "none"}, "notes_on_the_results": {"notes": ["The mean ε₁ first rises through zero at 1.05 eV, but with an ε₂ of 18 that is too damped to count as a plasmon. The lowest zero that is sharp, or has little loss, is the plasmon at 12.80 eV.", "Up to 8 eV, the mean ε₂ of the transitions between bands has local peaks of 9.9 at 4.4 eV and 12 at 5.7 eV. It is already over 1 at 0.3 eV, the lowest energy that is looked at, so no onset is given. A clear window, in which it stays under 1 just above the plasmon, is looked for only where the plasmon lies under 5 eV.", "Between 0.5 and 5 eV, a small sphere of it in water absorbs with its most prominent peak at 4.84 eV, where its cross-section for each volume is 54 μm² per μm³ and ε is 0.38 + 7.3i for the polarisation that absorbs most. The sphere's plasmon needs ε₁ near −3.5 and a small ε₂.", "From 3.01 eV to 3.18 eV, ε₁ is negative for one polarisation and positive for another, and that is the widest of several such stretches. But to count as hyperbolic it has to be larger in size than ε₂ in both, and no such range is 0.05 eV wide. Within that stretch it comes nearest at 3.12 eV, where ε is 0.43 + 9.3i across c and −0.07 + 9.7i along c."]}, "run_times": {"this_property": ["r²SCAN single point with independent-particle optics (8 atoms, 500 k-points, 116 bands, k·p interpolation between the k-points): 86 s on 4 vCPUs (AMD EPYC)."]}}